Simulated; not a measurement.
{"formula": "Sr4FeSnO8", "space_group": "P4/mmm", "property": "electric field gradients and quadrupole couplings", "method": {"name": "r²SCAN+U (U = 2.5 eV on Fe)", "program": "dft", "known_error": "In our tests on 74 crystals, none a known magnet or with a U, 83 quadrupole couplings lay typically 10% from the measured ones, but small ones can be far off, and in four salts with nearly degenerate d orbitals Fe's Mössbauer splittings were mostly 1.6 to 3 times too large."}, "notes": ["The gradients are for atoms at rest. Vzz is the tensor's principal value of largest size. A coupling is the size of eQVzz/h, for the isotope's tabulated quadrupole moment Q (Stone, IAEA, INDC(NDS)-0833, 2021). A site's number counts its element's sites in the structure's order.", "Spin–orbit coupling is left out, which can move the gradients at and beside Sn. In our tests it moved some heavy elements' by next to nothing, and Bi's in Bi₂Se₃ by over half.", "The gradients are those of the magnetic state, whose order, uneven filling of the orbitals or slight distortion can give a site a gradient or an asymmetry that the structure's symmetry forbids. Where it makes a site's atoms differ, the largest is given. An NQR line leaves out the hyperfine field of that order, which would split it.", "The remaining notes are on the crystal's structure and ground state.", "r²SCAN+U can choose the wrong magnetic order, or give one to a crystal that really has none."], "caution": "Some of these results are doubtful; see the notes after them.", "structure": {"cell": {"a": 3.973, "c": 12.486}, "sites": [["Sr", "2g", 0, 0, 0.3483], ["Sr", "2h", 0.5, 0.5, 0.1374], ["Fe", "1a", 0, 0, 0], ["Sn", "1d", 0.5, 0.5, 0.5], ["O", "2e", 0, 0.5, 0.5], ["O", "2f", 0, 0.5, 0], ["O", "2g", 0, 0, 0.153], ["O", "2h", 0.5, 0.5, 0.3332]], "relaxed_in": "r²SCAN+U (U = 2.5 eV on Fe)", "starting_structure": "a calculated one, made by putting other elements into a structure from the Materials Project or the Crystallography Open Database and relaxing it with the learned potential PET-OMat"}, "values": {"sites": {"Sr1": {"Vzz_1e21_V_per_m2": -3.72, "asymmetry": 0.0, "isotope": "87Sr", "quadrupole_coupling_size_MHz": 27.4, "highest_NQR_line_MHz": 4.57}, "Sr2": {"Vzz_1e21_V_per_m2": -4.84, "asymmetry": 0.0, "isotope": "87Sr", "quadrupole_coupling_size_MHz": 35.7, "highest_NQR_line_MHz": 5.95}, "Fe": {"Vzz_1e21_V_per_m2": -4.97, "asymmetry": 0.0}, "Sn": {"Vzz_1e21_V_per_m2": -0.33, "asymmetry": 0.0}, "O1": {"Vzz_1e21_V_per_m2": 7.74, "asymmetry": 0.06, "Vzz_axis": "at right angles to c (towards a neighbouring Sn)", "isotope": "17O", "quadrupole_coupling_size_MHz": 4.79, "highest_NQR_line_MHz": 1.44}, "O2": {"Vzz_1e21_V_per_m2": 12.0, "asymmetry": 0.22, "Vzz_axis": "at right angles to c (towards a neighbouring Fe)", "isotope": "17O", "quadrupole_coupling_size_MHz": 7.43, "highest_NQR_line_MHz": 2.21}, "O3": {"Vzz_1e21_V_per_m2": 7.11, "asymmetry": 0.0, "Vzz_axis": "along c (towards a neighbouring Fe)", "isotope": "17O", "quadrupole_coupling_size_MHz": 4.4, "highest_NQR_line_MHz": 1.32}, "O4": {"Vzz_1e21_V_per_m2": 3.67, "asymmetry": 0.0, "Vzz_axis": "along c (towards a neighbouring Sn)", "isotope": "17O", "quadrupole_coupling_size_MHz": 2.27, "highest_NQR_line_MHz": 0.682}}}, "ground_state": {"method": "r²SCAN+U", "program": "dft", "energy_above_hull_meV_per_atom": 17, "magnetic_order": "ferromagnetic", "kind_of_order_is_decided_in_this_method": false}, "notes_on_the_results": {"notes": ["By Löwdin's projections, O1's p orbital along the axis of Vzz holds 1.57 electrons, and the two across it 1.78 each on average; O2's p orbital along the axis of Vzz holds 1.51 electrons, and the two across it 1.75 each on average; O3's p orbital along the axis of Vzz holds 1.54 electrons, and the two across it 1.72 each on average. These counts move charge from anions to cations, so they compare only between sites with like neighbours, and to about 0.03 electron. In our tests such counts followed large changes of a gradient, but not always those of about 10%.", "At Sr1, Sr2, Fe and Sn, a coarser mesh of k-points may change the gradient by up to a quarter, or by 0.04 × 10²¹ V/m² where it is small.", "The remaining notes are on the crystal's structure and ground state.", "The magnetic order is undecided, since the lowest states are too close to rank with confidence.", "The Fe ions lie on a symmetry axis and, by a rough count from the net moment, may have their d level partly filled, and no run started from a Jahn–Teller distortion that alternates from ion to ion. So r²SCAN+U could have missed a gap that needs such a distortion, or an order of the orbitals or charges.", "The electrons with a U may settle in several states, and this is the lowest that a search found in this cell.", "The crystal comes out as a metal with its U, which suits insulators: a U favours moments, and an order of charges or orbitals that would open a gap can be missed."]}, "run_times": {"this_property": ["r²SCAN+U single point with electric field gradients, 2 runs (14 atoms, spin-polarised): 24 s (486 k-points) and 36 s (972 k-points) on 16 vCPUs (AMD EPYC).", "r²SCAN+U single point (14 atoms, 512 k-points, spin-polarised): 24 s on 16 vCPUs (AMD EPYC).", "Together these used 22 vCPU-minutes."]}}